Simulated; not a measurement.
{"formula": "Mn2SeBr2", "space_group": "R-3m", "property": "magnetic ground state among collinear orders", "method": {"name": "r²SCAN+rVV10", "program": "dft", "known_error": "On insulators without a U in our tests, it told rightly whether a magnet has a net moment or is an antiferromagnet in 124 of 135, missed measured ordered moments by 0.4 μB on average, and gave an order to 9 of 22 that really have none. Its competing phases and elements may have used any of our builds. Put on one zero, their energies agreed within 0.13 meV per atom in nine of ten, but about one magnetic run in fifty ended in another state."}, "notes": ["The moments are spins alone, and a site's is that within a sphere whose radius is about 0.4 of its atom's shortest bond.", "Without a U, the gap in r²SCAN+rVV10 of a compound with moments on an open d shell can be several times too narrow."], "caution": "Some of these results are doubtful; see the notes after them.", "structure": {"cell": {"a": 3.827, "c": 28.019}, "sites": [["Mn", "6c", 0, 0, 0.3891], ["Se", "3a", 0, 0, 0], ["Br", "6c", 0, 0, 0.2237]], "relaxed_in": "r²SCAN+rVV10", "starting_structure": "a calculated one from the Alexandria database"}, "values": {"magnetic_order": "antiferromagnetic", "kind_of_order_is_decided_in_this_method": true, "net_moment_μB_per_formula_unit": 0.0, "site_moments_μB": {"Mn": [4.42, -4.42], "Br": [0.08, -0.08]}, "list_of_orders": [{"order": "the ground state's order (spins opposed in 1/3 of the Mn–Mn pairs at 3.85 Å, all at 5.45 Å and all at 6.21 Å)", "energy_meV_per_magnetic_atom": -48}, {"order": "spins opposed in 1/3 of the Mn–Mn pairs at 3.85 Å, all at 5.45 Å and none at 6.21 Å", "energy_meV_per_magnetic_atom": -47}, {"order": "spins opposed in 5/9 of the Mn–Mn pairs at 3.85 Å, all at 5.45 Å and none at 6.21 Å", "energy_meV_per_magnetic_atom": -47}, {"order": "spins opposed in 5/9 of the Mn–Mn pairs at 3.85 Å, all at 5.45 Å and all at 6.21 Å", "energy_meV_per_magnetic_atom": -47}, {"order": "parallel spins", "energy_meV_per_magnetic_atom": 0}]}, "ground_state": {"method": "r²SCAN+rVV10", "program": "dft", "energy_above_hull_meV_per_atom": 14}, "notes_on_the_results": {"notes": ["By their coarse meshes of k-points, the list's energies can be several meV off.", "Spins are opposed in 1/3 of the Mn–Mn pairs at 3.83 Å and in all at 5.41 Å. The spins form alternating (001) layers, 3.1 to 6.2 Å apart. The pairs that Se bridges at over 140° are Mn–Se–Mn at 5.41 Å (180°), all opposed.", "This is the lowest state found from 13 collinear starts. The list's distances and energies, per Mn, are from rougher runs with fewer k-points, on the structure relaxed from parallel spins. With the two compared states relaxed and with the full k-points, this state lies 50 meV per Mn below parallel spins. The list leaves out further states, from −8.6 up."]}}